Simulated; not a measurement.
{"formula": "Mg2PdIn", "space_group": "P4/mmm", "property": "optical response and colour of a metal", "method": {"name": "r²SCAN", "program": "dft", "known_error": "In our tests on 21 metals, its reflectance near 633 nm missed the measured one by 4 percentage points in the median, but by 19 to 28 in copper, TiN and AuAl₂, and in an earlier test by 38 in VN."}, "notes": ["The spectrum is that of independent particles, without local fields or spin–orbit coupling. The free electrons' damping isn't calculated, but taken as 0.1 eV. The transitions between bands are smeared by 0.1 eV, and their lifetimes, which would smooth peaks and dips, are left out.", "A reflectance is a flat surface's at normal incidence, and the colour is that of its mirror reflection in daylight. They and ε are means over polarisations. The film is free-standing and has that mean ε, and the sunlight is AM1.5G. The sphere is far smaller than the wavelength, and a value for a range is a mean over photon energy. The dip is the lowest clear local minimum from 390 to 750 nm, and its place is only rough.", "The lowest plasmon is taken as the first energy at which ε₁ rises through zero with an ε₂ under 2, or under 5 if that zero is sharp. The strongest peak of energy loss can lie far higher. Over 8 eV ε₁ often grazes zero, so the plasmon can be many eV wide, and another zero could have counted. Its energy hasn't been tested against measurement."], "structure": {"cell": {"a": 3.169, "c": 7.564}, "sites": [["Mg", "2g", 0, 0, 0.2069], ["Pd", "1c", 0.5, 0.5, 0], ["In", "1d", 0.5, 0.5, 0.5]], "relaxed_in": "r²SCAN", "starting_structure": "a calculated one from the Alexandria database"}, "values": {"unscreened_plasma_energy_of_free_electrons_eV": 7.11, "polarisation_of_plasmon_and_onset": "none, as they are those of the mean ε", "lowest_plasmon_eV": 11.84, "interband_onset_eV": null, "reflectance_percent": {"450 nm": 66, "550 nm": 79, "633 nm": 82, "650 nm": 83}, "permittivity_at_633_nm": {"ε1": -24, "ε2": 15}, "dip_in_reflectance": {"wavelength_nm": 440, "reflectance_percent": 66}, "interband_ε2": {"0.5 eV": 68, "0.75 eV": 46, "1 eV": 41, "1.25 eV": 45, "1.5 eV": 38, "2 eV": 13, "3 eV": 10, "5 eV": 3.0}, "plasmonic_quality_−ε1/ε2_at_633_nm": 1.6, "colour_CIELAB": {"L*": 91, "a*": 0, "b*": 8, "C*": 8}, "sunlight_absorbed_by_an_opaque_piece_percent": 21, "daylight_through_a_10_nm_film_percent": 26, "width_of_hyperbolic_range_eV": 0.0, "absorption_of_a_small_sphere_in_water_um2_per_um3": {"400 to 700 nm": 14, "700 to 1350 nm": 2.3}, "mean_interband_ε2_from_800_to_2500_nm": 46}, "ground_state": {"method": "r²SCAN", "program": "dft", "energy_above_hull_meV_per_atom": 0, "magnetic_order": "none"}, "notes_on_the_results": {"notes": ["With the transitions between bands, the lowest plasmon lies at 11.84 eV, where the mean ε₁ rises through zero and ε₂, with the free electrons' part, is 0.73.", "Up to 8 eV, the mean ε₂ of the transitions between bands has a local peak of 48 at 1.2 eV. It is already over 1 at 0.3 eV, the lowest energy that is looked at, so no onset is given. A clear window, in which it stays under 1 just above the plasmon, is looked for only where the plasmon lies under 5 eV.", "The absorption of a small sphere of it in water has no strong, clear peak between 0.5 and 5 eV, but rises to 171 μm² per μm³ by 5 eV. The sphere's plasmon needs ε₁ near −3.5 and a small ε₂."]}, "run_times": {"this_property": ["r²SCAN single point with independent-particle optics (4 atoms, 768 k-points, 28 empty bands): 7.0 min on 4 vCPUs (AMD EPYC)."]}}